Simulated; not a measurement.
{"formula": "SrMgB2O5", "space_group": "P2_1/c", "property": "point defect", "of": {"defect": "O vacancy", "site": ["O", "4e", 0.1514, 0.6226, 0.8699]}, "method": {"name": "r²SCAN supercell at one k-point, searched from several starting structures in PBEsol, corrected for its size, and set against HSE06's band edges", "program": "VASP 6.6.1, with our DFT code for the band edges and the permittivity, and pydefect 0.10.1 for the correction", "known_error": "Seven anion vacancies' levels were 0.6 eV from measured ones on average; formation energies were 0.5 eV off for Schottky and Frenkel pairs, nearly all in halides, and a like calculation of neutral oxygen vacancies was 0.8 eV off."}, "notes": ["The remaining notes are on the crystal's structure and ground state.", "The gap in r²SCAN is typically 20 to 30% too narrow, by our tests."], "structure": {"cell": {"a": 6.466, "b": 5.333, "c": 12.036, "beta": 102.59}, "sites": [["Sr", "4e", 0.1852, 0.1097, 0.1905], ["Mg", "4e", 0.347, 0.5857, 0.3945], ["B", "4e", 0.183, 0.0904, 0.4325], ["B", "4e", 0.3558, 0.6334, 0.1172], ["O", "4e", 0.1281, 0.1817, 0.8845], ["O", "4e", 0.1514, 0.6226, 0.8699], ["O", "4e", 0.2849, 0.082, 0.5493], ["O", "4e", 0.3774, 0.6036, 0.2303], ["O", "4e", 0.3978, 0.6493, 0.5666]], "relaxed_in": "r²SCAN", "starting_structure": "a calculated one from the Materials Project"}, "values": {"host_band_gap_eV": 6.62, "stable_charges": [2, 0, -1, -2], "transition_levels": [{"charges": "+2/0", "above_valence_band_eV": 3.37, "below_conduction_band_eV": 3.26}, {"charges": "0/-1", "above_valence_band_eV": 6.11, "below_conduction_band_eV": 0.51}, {"charges": "-1/-2", "above_valence_band_eV": 6.31, "below_conduction_band_eV": 0.32}], "formation_energy_with_fermi_level_at_valence_band_top_eV": {"+2": -4.55, "+1": -1.05, "0": 2.18, "-1": 8.29, "-2": 14.6}, "formation_energy_with_fermi_level_in_mid_gap_eV": 2.07, "growth_for_these_energies": {"favours_the_defect": "most", "chemical_potentials_from_elements_at_0_K_eV": {"O": -4.36}, "in_equilibrium_with": ["solid Mg₂B₂O₅ from the Materials Project", "solid SrB₄O₇ from the Materials Project", "solid Sr₂Mg(BO₃)₂ from the Materials Project", "solid SrB₆ from the Materials Project"]}, "opposite_growth": {"chemical_potentials_from_elements_at_0_K_eV": {"O": -1.1}, "in_equilibrium_with": ["O₂ gas at 1000 K and 1 bar"], "adds_to_formation_energy_eV": 3.26}, "unpaired_electrons": {"+2": 0, "0": 0, "-1": 1, "-2": 0}, "capture_of_a_carrier": {"charge_before": 1, "captures": "electron", "zero_phonon_line_eV": 3.4, "relaxation_energy_eV": 1.56, "mean_phonon_energy_meV": 88, "huang_rhys_factor": 17.8, "classical_barrier_to_nonradiative_capture_eV": 0.54, "emission_peak_if_radiative_eV": 1.84, "emission_width_at_300_K_eV": 0.9}}, "ground_state": {"method": "r²SCAN", "program": "our DFT code", "energy_above_hull_meV_per_atom": 0, "magnetic_order": "none"}, "notes_on_the_results": {"notes": ["Charges from +2 to −2 were calculated, in a supercell of 144 atoms whose images lie 12.4 Å apart. There, at one mean-value k-point, away from Γ, VASP relaxed twelve defect structures with PBEsol, and then, with r²SCAN, the best at each charge that the defect held. A relaxation stops, often at its first step in the second functional, once it is predicted to gain under 4 meV more in the first or 8 meV in the second, and that gain is counted. One that runs out of steps may have up to 50 meV left. The size correction (after Kumagai and Oba) uses a static permittivity of 6.9 to 9.0 by axis. Of three sites it is on the one that is lowest at a charge of +2, by 0.92 and 0.95 eV in PBEsol. Its other charges were started only there, and on another site its levels may differ. Of the five sites that O has, only three were calculated.", "Aligned by the mean electrostatic potential, HSE06's valence-band top lies 0.85 eV below r²SCAN's, and its conduction-band bottom 0.26 eV above r²SCAN's, whose gap is 5.51 eV with the supercell's settings. Unless it is said below, a deep level stays put while those edges move, so its depth changes by that edge's shift.", "The level (+2/0) takes more than one electron at once (negative U), and there the charge +1 lies 0.14 eV higher.", "At a charge of +2, one B atom nearby moves 1.1 Å away from the site, and then has 3 O at 1.32 to 1.48 Å. At a charge of 0, its nearest B (at first 1.35 Å away) moves about 0.15 Å inwards. At a charge of −1, with one unpaired electron and 61% of the atoms' spin on two B and one O, its nearest B (at first 1.35 Å away) moves about 0.1 Å outwards. At a charge of −2, its nearest B (at first 1.35 Å away) moves about 0.05 Å outwards.", "At a charge of +1 the defect can capture an electron from the conduction-band bottom, which frees 3.40 eV. The atoms then move, by 3.0 amu^½ Å in mass-weighted distance, and give 1.56 eV to phonons, so the emission peaks at 1.84 eV. Of that relaxation, 0.40 eV is the correction for the cell's size, mostly for the ions' polarisation beyond it. The motion and its forces are only those within the cell. By the forces that set off that motion, the phonons' mean energy is 88 meV, and so the Huang–Rhys factor is 18. That makes the band 0.87 eV wide at half its height in the cold, and 0.90 eV at 300 K. The two states' parabolas cross 0.54 eV up, which is the classical barrier to capture without light. Any error in HSE06's gap passes into these energies. This capture is at the level (+1/0), 3.22 eV above the valence-band top and 3.40 eV below the conduction-band bottom. That isn't among the levels above, since the state at a charge of +1 misses being stable by 0.14 eV where it comes nearest. In that state, with one unpaired electron and 51% of the atoms' spin on one B, its nearest B (at first 1.35 Å away) moves about 0.05 Å outwards. Stiff modes rule the phonons' mean energy, so the Huang–Rhys factor is a lower bound. The electron is taken from its band's edge, though by this method it first traps itself in this crystal, by 0.75 eV, which would lower the zero-phonon line by as much. In our tests in GaN, this method's emission peaks were 0.15 to 0.9 eV too low.", "O₂ is taken as no richer than at 1000 K and 1 bar, and all else is at 0 K. With the Fermi level less than 2.28 eV above the valence-band top its energy is below zero, so it would form until it had pushed the Fermi level back.", "By this method, the last electron at a charge of −1 and −2 is bound hardly more deeply, if at all, than one that traps itself in the perfect crystal, which gains 0.75 eV with its self-interaction avoided. So it may belong or pass to the host, and those charges may not be stable. The charge −1 is stable by only 0.10 eV, which is within this method's error, so it may not be stable at all. Only the nearest neighbours are listed, so longer bonds may be left out. HSE06 often makes so wide a gap too narrow, by a few tenths of an eV or, in the widest, by over 2 eV, so levels may lie further from one edge or both than is given, and one just inside the true gap may be missed. The edges' error also passes into the formation energies of charged states, and of those with a shallow or localised carrier."]}, "run_times": {"this_property": ["Our DFT code, r²SCAN single point (36 atoms, 24 k-points): 11 s on 4 vCPUs (AMD EPYC).", "Our DFT code, HSE06 single point with band energies (36 atoms, 12 k-points, bands at 2 k-points): 89 s on 16 vCPUs (AMD EPYC).", "Our DFT code, r²SCAN single point with band energies (36 atoms, 60 k-points, bands at 4 k-points): 10 s on 16 vCPUs (AMD EPYC).", "Our DFT code, r²SCAN DFPT Γ-point phonons, permittivity and Born charges with their ground state (36 atoms, 24 k-points, further k-points of its own for the field's response): 1.8 min on 16 vCPUs (AMD EPYC).", "pydefect, finite-size charge corrections, 15 runs: 2 to 4 s each on 4 vCPUs (AMD EPYC), summing to 43 s.", "Its runs, timed or not, include those on the perfect crystal, and any on an element, but not those behind its hull of competing phases."]}}